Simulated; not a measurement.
{"formula": "BaSbO(BO3)", "space_group": "Pnma", "property": "point defect", "of": {"defect": "F on O's site", "site": ["O", "4c", 0.4132, 0.25, 0.5802]}, "method": {"name": "r²SCAN supercell at one k-point, searched from several starting structures in PBEsol, relaxed in VASP, given its energies by single points in our DFT code, corrected for its size, and set against HSE06's band edges", "program": "VASP 6.6.1 for the supercells' structures, with our DFT code for their energies, our DFT code for the band edges and the permittivity, and pydefect 0.10.1 for the correction", "known_error": "Twenty donors' levels were 0.15 eV from measured ones on average, but the seven deeper than 0.1 eV were 0.4 off and the worst 1.4; formation energies were 0.5 eV off for Schottky and Frenkel pairs, nearly all in halides, and a like calculation of neutral oxygen vacancies was 0.8 eV off. All those tests but the oxygen vacancies' had VASP's energies for the supercells, and not our DFT code's. The cells weren't relaxed again in our DFT code, which would usually change the energies only slightly. A capture's relaxation and emission peak are more sensitive to that."}, "notes": ["The remaining notes are on the crystal's structure and ground state.", "The gap in r²SCAN is typically 20 to 30% too narrow, by our tests."], "caution": "Some of these results are doubtful; see the notes after them.", "structure": {"cell": {"a": 8.662, "b": 5.076, "c": 9.824}, "sites": [["Ba", "4c", 0.0063, 0.25, 0.1883], ["Sb", "4c", 0.1964, 0.25, 0.5523], ["B", "4c", 0.298, 0.25, 0.9511], ["O", "4c", 0.3036, 0.25, 0.0908], ["O", "4c", 0.4132, 0.25, 0.5802], ["O", "8d", 0.2061, 0.5101, 0.3856]], "relaxed_in": "r²SCAN", "starting_structure": "a guess, made by putting other elements into another crystal's structure, and relaxing or resizing it with learned potentials"}, "values": {"host_band_gap_eV": 4.83, "stable_charges": [1, -1], "transition_levels": [{"charges": "+1/-1", "above_valence_band_eV": 3.15, "below_conduction_band_eV": 1.68}], "formation_energy_with_fermi_level_at_valence_band_top_eV": {"+1": -1.68, "0": 1.64, "-1": 4.62}, "formation_energy_with_fermi_level_in_mid_gap_eV": 0.73, "growth_for_these_energies": {"favours_the_defect": "most", "chemical_potentials_from_elements_at_0_K_eV": {"F": -4.01, "O": -2.36}, "in_equilibrium_with": ["elemental Sb", "solid BaF₂ from the Materials Project", "solid BaSb₂O₆ from the Materials Project", "solid Ba₃B₆O₁₁F₂ from the Materials Project"]}, "capture_of_a_carrier": {"charge_before": -1, "captures": "hole", "zero_phonon_line_eV": 2.97, "relaxation_energy_eV": 1.43, "mean_phonon_energy_meV": 43, "huang_rhys_factor": 33.4, "classical_barrier_to_nonradiative_capture_eV": 0.42, "emission_peak_if_radiative_eV": 1.54, "emission_width_at_300_K_eV": 0.71}}, "ground_state": {"method": "r²SCAN", "program": "our DFT code", "energy_above_hull_meV_per_atom": 0, "magnetic_order": "none"}, "notes_on_the_results": {"notes": ["Charges from +1 to −1 were calculated, in a supercell of 56 atoms whose images lie 10.0 Å apart. There, at one mean-value k-point, away from Γ, VASP relaxed 13 defect structures with PBEsol, and then, with r²SCAN, the best at each charge that the defect held. A relaxation stops, often at its first step in the second functional, once it is predicted to gain under 4 meV more in the first or 8 meV in the second, and that gain is counted. One that runs out of steps may have up to 50 meV left. The size correction (after Kumagai and Oba) uses a static permittivity of 7 to over 200 by axis. Of three sites it is on the one that is lowest at a charge of +1, by 0.67 and 0.72 eV in PBEsol. Its other charges were started only there, and on another site its levels may differ.", "Aligned by the mean electrostatic potential, HSE06's valence-band top lies 0.50 eV below r²SCAN's, and its conduction-band bottom 0.27 eV above r²SCAN's, whose gap is 4.06 eV with the supercell's settings. These values leave out spin–orbit coupling, which narrows the ground state's gap by 0.02 eV. Unless it is said below, a deep level stays put while those edges move, so its depth changes by that edge's shift.", "The formation energies and levels are from single points in our DFT code with r²SCAN, at the same k-point, on the structures that VASP relaxed: the perfect cell's and the defect's at charges of +1, 0 and −1. The elements' energies are our DFT code's too, as the chemical potentials are. The structures, the spins, the orbitals that decide which states count and the relaxation that follows a capture are VASP's. So are r²SCAN's own gap and band edges above, and the energy by which the perfect crystal traps a carrier, which therefore compares only roughly with the energies here.", "The level (+1/−1) takes more than one electron at once (negative U), and there the charge 0 lies 0.18 eV higher.", "At a charge of +1, it has 1 Sb at 1.99 Å and 1 Ba at 2.89 Å, where O had 1 Sb at 1.90 Å and 1 Ba at 2.76 Å. At a charge of −1, it has 1 B at 1.59 Å and 1 Ba at 2.81 Å, where O had 1 Sb at 1.90 Å and 1 Ba at 2.76 Å (of which 1 Sb is now 3.42 Å away), and lies 1.5 Å off the site.", "At a charge of −1 the defect can capture a hole from the valence-band top, which frees 2.97 eV. The atoms then move, by 6.5 amu^½ Å in mass-weighted distance, and give 1.43 eV to phonons, so the emission peaks at 1.54 eV. Of that relaxation, 0.61 eV is the correction for the cell's size, mostly for the ions' polarisation beyond it. The motion and its forces are only those within the cell. By the forces that set off that motion, the phonons' mean energy is 43 meV, and so the Huang–Rhys factor is 33. That makes the band 0.58 eV wide at half its height in the cold, and 0.71 eV at 300 K. The two states' parabolas cross 0.42 eV up, which is the classical barrier to capture without light. Any error in HSE06's gap passes into these energies. This capture is at the level (0/−1), 2.97 eV above the valence-band top and 1.86 eV below the conduction-band bottom. That isn't among the levels above, since the state at a charge of 0 misses being stable by 0.18 eV where it comes nearest. In that state, with one unpaired electron and 65% of the atoms' spin on one Sb, it has 1 Sb at 2.67 Å, 3 Ba at 2.68 to 2.74 Å, 1 B at 2.83 Å and 6 O at 3.07 to 3.26 Å, where O had 1 Sb at 1.90 Å, 3 Ba at 2.76 to 2.84 Å and 3 O at 2.93 to 3.34 Å, and lies 0.6 Å off the site. Stiff modes rule the phonons' mean energy, so the Huang–Rhys factor is a lower bound. The hole is taken from its band's edge, though by this method it first traps itself in this crystal, by 1.02 eV, which would lower the zero-phonon line by as much. In our tests in GaN, this method's emission peaks were 0.15 to 0.9 eV too low.", "F₂ and O₂ are taken as no richer than at 1000 K and 1 bar, and all else is at 0 K. With the Fermi level less than 1.68 eV above the valence-band top, or less than 0.22 eV below the conduction-band bottom, its energy is below zero, so it would form until it had pushed the Fermi level back.", "Only the nearest neighbours are listed, so longer bonds may be left out. HSE06 often makes so wide a gap too narrow, by a few tenths of an eV or, in the widest, by over 2 eV, so levels may lie further from one edge or both than is given, and one just inside the true gap may be missed. The edges' error also passes into the formation energies of charged states, and of those with a shallow or localised carrier."]}, "run_times": {"this_property": ["Our DFT code, r²SCAN single point (28 atoms, 24 k-points): 21 s on 4 vCPUs (Intel Xeon).", "Our DFT code, HSE06 single point with band energies (28 atoms, 18 k-points, bands at 3 k-points): 99 s on 16 vCPUs (Intel Xeon).", "Our DFT code, r²SCAN single point with band energies (28 atoms, 54 k-points, bands at 4 k-points): 33 s on 4 vCPUs (Intel Xeon).", "Our DFT code, r²SCAN DFPT Γ-point phonons, permittivity and Born charges with their ground state (28 atoms, 24 k-points, further k-points of its own for the field's response): 96 s on 16 vCPUs (Intel Xeon).", "pydefect, finite-size charge corrections, 13 runs: 3 to 6 s each on 4 vCPUs, summing to 56 s.", "Our DFT code, r²SCAN single point, 4 runs (56 atoms, 1 k-point): from 13 s (charged cell) to 68 s (spin-polarised) on 4 vCPUs (Intel Xeon), summing to 2.1 min.", "Its runs, timed or not, include those on the perfect crystal, and any on an element, but not those behind its hull of competing phases."]}}